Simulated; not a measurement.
{"formula": "RhSbS", "space_group": "P2_13", "property": "vacancy", "of": {"defect": "S vacancy", "charge": 0}, "method": {"name": "r²SCAN supercell, relaxed in a fixed cell", "program": "our DFT code", "known_error": "In 25 pure metals the vacancy's energy was 0.3 eV from the measured one on average and up to 1.1 eV off, and five vacancies other than O's in compounds with a gap were 0.2 to 1.1 eV too low; no alloy or metallic compound was checked, and of magnetic compounds only two oxides, whose O vacancies were 0.3 and 0.9 eV too high."}, "notes": ["It is in a supercell of 72 atoms that repeats every 10.5 Å.", "In the compound the chemical potential of S is at most its element's, and wherever it is lower, the vacancy costs less by as much.", "Only the neutral defect was calculated, though in a crystal with a gap a charged one may cost less.", "The values leave out spin–orbit coupling."], "caution": "The crystal's structure or ground state is in some doubt; see the notes after the results.", "structure": {"cell": {"a": 6.07}, "sites": [["Rh", "4a", 0.261, 0.261, 0.261], ["Sb", "4a", 0.6296, 0.6296, 0.6296], ["S", "4a", 0.8674, 0.8674, 0.8674]], "relaxed_in": "r²SCAN", "starting_structure": "a calculated one from the Materials Project"}, "values": {"formation_energy_with_its_atom_put_in_its_element_eV": 3.16, "the_same_with_no_atom_moved_eV": 3.58, "element_as": "orthorhombic S₈ (space group Fddd)", "change_of_net_moment_muB": 0.0}, "ground_state": {"method": "r²SCAN", "program": "our DFT code", "energy_above_hull_meV_per_atom": 0, "magnetic_order": "none"}, "notes_on_the_results": {"notes": ["Relaxing moves the nearest atoms: 3 Rh by 0.07 Å outwards; 1 Sb by 0.44 Å inwards.", "The crystal's gap in r²SCAN is 1.10 eV, and the vacancy leaves no level deep in it, and no free electrons or holes. Its empty levels lie down to about 0.2 eV under the conduction band, and its filled levels lie in the valence band or near it, so any electrons that it frees lie that low, which doesn't rule out a deep donor.", "A learned potential (PET-OMat) gave DFT its first guess, and found no other low minimum by pushing the atoms around this vacancy. From the undistorted crystal, DFT reached the same energy.", "The remaining notes are on the crystal's structure and ground state.", "Only estimates put some other structures of this formula higher, so one may still be lower. They rest partly on a stored DFT result in VASP's r²SCAN+D3, shifted by a fit to the scale of our DFT code's r²SCAN, and partly on a structure that a learned potential relaxed, and DFT didn't.", "Without spin–orbit coupling, a narrow gap in r²SCAN of a compound of Sb, Te, Hg or Tl can be too wide as well as too narrow."]}, "run_times": {"this_property": ["The learned potential PET-OMat, relaxations of a supercell with a vacancy (71 atoms, 1 defect position): 35 s on 16 vCPUs (AMD EPYC).", "Our DFT code, r²SCAN relaxation in a fixed cell, 3 runs (4 k-points): from 24 s (72 atoms, 4 steps) to 39 s (71 atoms, 8 steps) on 16 vCPUs (AMD EPYC), summing to 89 s.", "Our DFT code, r²SCAN single point, 6 runs (71 atoms): from 16 s (4 k-points) to 54 s (16 k-points) on 16 vCPUs (AMD EPYC), summing to 3.4 min.", "Our DFT code, r²SCAN single point, 2 runs (12 atoms): 8 s (24 k-points) and 24 s (96 k-points) on 4 vCPUs (AMD EPYC).", "Together these used 90 vCPU-minutes.", "Its runs, timed or not, include those on the perfect crystal, but not any shared ones behind its element's energy."]}}